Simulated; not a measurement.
{"formula": "La2Co3IrSi4", "space_group": "P-4m2", "property": "magnetic ground state among collinear orders", "method": {"name": "r²SCAN", "program": "dft", "known_error": "On metals of V to Ni other than oxides and halides in our tests, it told rightly whether a magnet has a net moment or is an antiferromagnet in 82 of 96, made strong magnets' net moments 14% too large on average, and gave moments to 13 of 22 that have no magnetic order. Its competing phases and elements may have used one too. Put on one zero, their energies agreed within 0.13 meV per atom in nine of ten, but about one magnetic run in fifty ended in another state."}, "notes": ["The moments are spins alone, and a site's is that within a sphere whose radius is about 0.4 of its atom's shortest bond.", "A label such as Co1 counts that element's sites, in the structure's order.", "The values with spin–orbit coupling rest on a further run, with no atom moved and the spins started along c. All the others leave it out.", "r²SCAN puts the magnetic metals Cr, Fe and Co too low in energy beside many of their compounds, so one that has been made can seem unstable, most of all where that element is among its competing phases.", "Plain r²SCAN's moments in the antiferromagnetic metals that we tested were about right where the measured ones are large, but 1 to 2 μB too high where those are about 2 μB or less. Plain r²SCAN also gives moments, small or large, to many metals that have no magnetic order."], "caution": "Some of these results are doubtful; see the notes after them.", "values": {"magnetic_order": "antiferromagnetic", "kind_of_order_is_decided_in_this_method": false, "net_moment_μB_per_formula_unit": 0.0, "site_moments_μB": {"Co1": [0.79, -0.79], "Co2": [0.79, -0.79]}, "with_spin_orbit": {"sizes_of_spin_moments_μB": {"Co": {"from": 0.0, "to": 0.82}}}, "without_it_on_the_same_k_points": {"sizes_of_spin_moments_μB": {"Co": {"from": 0.0, "to": 0.83}}}, "list_of_orders": [{"order": "spins opposed in none of the Co1–Co2 pairs at 2.86 Å, none of the Co2–Co2 pairs at 4.04 Å and all of the Co1–Co1 pairs at 10.15 Å (0.6 μB on Co)", "energy_meV_per_magnetic_atom": -0.2}, {"order": "parallel spins", "energy_meV_per_magnetic_atom": 0}, {"order": "spins opposed in half of the Co1–Co2 pairs at 2.86 Å, all of the Co2–Co2 pairs at 4.04 Å and all of the Co1–Co1 pairs at 10.15 Å", "energy_meV_per_magnetic_atom": 4.5}, {"order": "the ground state's order (spins opposed in half of the Co1–Co2 pairs at 2.86 Å, all of the Co2–Co2 pairs at 4.04 Å and none of the Co1–Co1 pairs at 10.15 Å)", "energy_meV_per_magnetic_atom": 7.9}, {"order": "spins opposed in all of the Co1–Co2 pairs at 2.86 Å, none of the Co2–Co2 pairs at 4.04 Å and none of the Co1–Co1 pairs at 10.15 Å (0.6 μB on Co)", "energy_meV_per_magnetic_atom": 64}]}, "structure": {"cell": {"a": 4.031, "c": 10.187}, "sites": [["La", "2g", 0, 0.5, 0.2419], ["Co", "1a", 0, 0, 0], ["Co", "1b", 0.5, 0.5, 0], ["Co", "1c", 0.5, 0.5, 0.5], ["Ir", "1d", 0, 0, 0.5], ["Si", "2g", 0, 0.5, 0.6187], ["Si", "2g", 0, 0.5, 0.8926]], "relaxed_in": "r²SCAN", "starting_structure": "a guess, made by putting other elements into another crystal's structure, and relaxing or resizing it with learned potentials"}, "ground_state": {"method": "r²SCAN", "program": "dft", "energy_above_hull_meV_per_atom": 1}, "notes_on_the_results": {"notes": ["By their coarse meshes of k-points, the list's energies can be several meV off.", "The magnetic order is undecided, since the lowest states are too close to rank with confidence. One of them has a net moment of 1.1 μB per formula unit, and the values are for another. Spins are opposed in half of the Co1–Co2 pairs at 2.85 Å and in all of the Co1–Co1 pairs at 4.03 Å. The spins form alternating (110) layers, 2.9 Å apart.", "This is the lowest state found from 12 collinear starts. The list's distances and energies, per magnetic atom, are from rougher runs with fewer k-points, on the structure relaxed from parallel spins. With the two compared states relaxed and with the full k-points, this state lies 2.9 meV per magnetic atom below parallel spins. The order that is lowest in the list has no final run to set against this one, so the pattern of the opposed spins is in doubt. The list leaves out further states, from +6.6 up. The atoms that count as magnetic here are 2/3 of the Co.", "In its magnetic order, a distortion strains the crystal by up to 0.5%, which is averaged out in the structure that is given."]}}